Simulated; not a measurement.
{"formula": "Pt2RhIn", "space_group": "P4/mmm", "property": "optical response and colour of a metal", "method": {"name": "r²SCAN", "program": "dft", "known_error": "In our tests on 21 metals, its reflectance near 633 nm missed the measured one by 4 percentage points in the median, but by 19 to 28 in copper, TiN and AuAl₂, and in an earlier test by 38 in VN."}, "notes": ["The spectrum is that of independent particles, without local fields or spin–orbit coupling. The free electrons' damping isn't calculated, but taken as 0.1 eV. The transitions between bands are smeared by 0.1 eV, and their lifetimes, which would smooth peaks and dips, are left out.", "A reflectance is a flat surface's at normal incidence, and the colour is that of its mirror reflection in daylight. They and ε are means over polarisations. The film is free-standing and has that mean ε, and the sunlight is AM1.5G. The sphere is far smaller than the wavelength, and a value for a range is a mean over photon energy. The dip is the lowest clear local minimum from 390 to 750 nm, and its place is only rough.", "The lowest plasmon is taken as the first energy at which ε₁ rises through zero with an ε₂ under 2, or under 5 if that zero is sharp. The strongest peak of energy loss can lie far higher. Over 8 eV ε₁ often grazes zero, so the plasmon can be many eV wide, and another zero could have counted. Its energy hasn't been tested against measurement."], "structure": {"cell": {"a": 3.93, "c": 4.095}, "sites": [["Pt", "2e", 0, 0.5, 0.5], ["Rh", "1a", 0, 0, 0], ["In", "1c", 0.5, 0.5, 0]], "relaxed_in": "r²SCAN", "starting_structure": "a calculated one from the Alexandria database"}, "values": {"unscreened_plasma_energy_of_free_electrons_eV": 5.9, "least_unscreened_plasma_energy_over_polarisations_eV": 5.36, "polarisation_of_plasmon_and_onset": "across c", "lowest_plasmon_eV": 22.6, "interband_onset_eV": null, "reflectance_percent": {"450 nm": 58, "550 nm": 65, "633 nm": 59, "650 nm": 59}, "permittivity_at_633_nm": {"ε1": -1.3, "ε2": 25}, "dip_in_reflectance": {"wavelength_nm": 660, "reflectance_percent": 59}, "interband_ε2": {"0.5 eV": 31, "0.75 eV": 37, "1 eV": 37, "1.25 eV": 34, "1.5 eV": 28, "2 eV": 25, "3 eV": 14, "5 eV": 5.9}, "plasmonic_quality_−ε1/ε2_at_633_nm": 0.05, "colour_CIELAB": {"L*": 83, "a*": -5, "b*": 4, "C*": 7}, "sunlight_absorbed_by_an_opaque_piece_percent": 35, "daylight_through_a_10_nm_film_percent": 17, "width_of_hyperbolic_range_eV": 0.0, "absorption_of_a_small_sphere_in_water_um2_per_um3": {"400 to 700 nm": 14, "700 to 1350 nm": 4.5}, "mean_interband_ε2_from_800_to_2500_nm": 34}, "ground_state": {"method": "r²SCAN", "program": "dft", "energy_above_hull_meV_per_atom": 22, "magnetic_order": "none"}, "notes_on_the_results": {"notes": ["The free electrons' plasma energy is 5.90 eV (6.2 across c and 5.4 along c). The plasmon is given for light polarised across c, where the crystal conducts best. That polarisation's ε₁ first rises through zero at 5.05 eV, but with an ε₂ of 5.9 that is too damped to count as a plasmon. The lowest zero that is sharp, or has little loss, is the plasmon at 22.60 eV.", "For light polarised across c, the ε₂ of the transitions between bands is already over 1 at 0.3 eV, the lowest energy that is looked at, so no onset is given. A clear window, in which it stays under 1 just above the plasmon, is looked for only where the plasmon lies under 5 eV.", "At 633 nm, by axis, ε is −4.5 + 25i across c and 5.1 + 27i along c. Depending on the polarisation, it reflects 60% across c and 56% along c, a contrast of 5 points by the unrounded values.", "The absorption of a small sphere of it in water has no strong, clear peak between 0.5 and 5 eV, but rises to 71 μm² per μm³ by 5 eV. The sphere's plasmon needs ε₁ near −3.5 and a small ε₂.", "From 1.69 eV to 2.16 eV, ε₁ is negative for one polarisation and positive for another, and that is the widest of several such stretches. But to count as hyperbolic it has to be larger in size than ε₂ in both, and no such range is 0.05 eV wide. Within that stretch it comes nearest at 1.88 eV, where ε is −5.1 + 24i across c and 5.1 + 25i along c."]}, "run_times": {"this_property": ["r²SCAN single point with independent-particle optics (4 atoms, 896 k-points, 448-point k-mesh for the optics, 69 bands, k·p interpolation between the k-points): 46 s on 4 vCPUs (AMD EPYC)."]}}